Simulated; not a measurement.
{"formula": "Cd3ZnTe4", "space_group": "P-43m", "property": "pair of antisites", "of": {"defect": "Cd and Zn on each other's sites", "charge": 0}, "method": {"name": "r²SCAN+rVV10 supercell, relaxed in a fixed cell", "program": "dft", "known_error": "It wasn't checked against measurement; in seven tests a larger cell changed it by up to 0.34 eV, and may change it by more where the two atoms aren't neighbours or leave their sites."}, "notes": ["Two nearby atoms of unlike elements, from among Cd, Te and Zn, were exchanged in a supercell of 64 atoms that repeats every 12.8 Å, and all atoms were relaxed in the fixed cell.", "Only the neutral defect was calculated, though in a crystal with a gap a charged one may cost less.", "The values leave out spin–orbit coupling.", "The remaining notes are on the crystal's structure and ground state.", "The gap in r²SCAN+rVV10 is typically 20 to 30% too narrow, by our tests.", "With spin–orbit coupling a gap in r²SCAN+rVV10 is usually too narrow, so it needn't be nearer the real one than the gap without."], "caution": "Some of these results are doubtful; see the notes after them.", "values": {"energy_to_exchange_two_nearby_atoms_eV": -0.02}, "structure": {"cell": {"a": 6.406}, "sites": [["Cd", "3c", 0, 0.5, 0.5], ["Zn", "1a", 0, 0, 0], ["Te", "4e", 0.2393, 0.2393, 0.2393]], "relaxed_in": "r²SCAN+rVV10", "starting_structure": "an ordered model of a disordered alloy, made by putting other elements into a structure from the Materials Project or the Crystallography Open Database and relaxing it with the learned potential PET-OMat"}, "ground_state": {"method": "r²SCAN+rVV10", "program": "dft", "energy_above_hull_meV_per_atom": 8, "magnetic_order": "none"}, "notes_on_the_results": {"notes": ["The cheapest pair is Cd–Zn (4.53 Å), whose exchange takes −0.02 eV. Since that is below zero, the crystal is lower with some atoms exchanged than in this order.", "The mean distance to the atoms that were nearest to each site goes from 2.82 to 2.66 Å with Zn on Cd's site (4 Te) and from 2.66 to 2.82 Å with Cd on Zn's site (4 Te).", "The crystal's gap in r²SCAN+rVV10 is 1.29 eV, and the swap leaves no level deep in it, and no free electrons or holes.", "A learned potential (PET-OMat) gave DFT its first guess, and found no other low minimum by pushing the atoms around this pair, leaving aside any in which it goes back. Further pairs were relaxed only with that potential, which puts Cd–Te (2.82 Å) and Te–Zn (2.66 Å) higher, though it can misrank them."]}, "run_times": {"this_property": ["The learned potential PET-OMat, relaxations of a supercell with an antisite pair (64 atoms, 3 defect positions): 37 s on 16 vCPUs (AMD EPYC).", "r²SCAN+rVV10 relaxation in a fixed cell, 2 runs (64 atoms, 4 k-points): 30 s (2 steps) and 44 s (4 steps) on 16 vCPUs (AMD EPYC).", "r²SCAN+rVV10 single point, 3 runs (64 atoms): from 45 s (4 k-points, spin-polarised) to 2.1 min (3×3×3 k-mesh) on 16 vCPUs (AMD EPYC), summing to 3.8 min.", "r²SCAN+rVV10 single point, 2 runs (8 atoms): 7 s (32 k-points) and 13 s (6×6×6 k-mesh) on 4 vCPUs (AMD EPYC).", "Together these used 92 vCPU-minutes.", "Its runs, timed or not, include those on the perfect crystal."]}}